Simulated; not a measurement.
{"material": "amorphous GaScO₃ on 4H-SiC", "family": "amorphous insulators on GaN and silicon carbide", "design": {"channel": "4H-SiC", "host": "Ga", "guest": "Sc", "share": 0.5, "nitrogen": 0}, "what": "one cell of amorphous GaScO₃", "formula": "Ga23Sc23O69", "method": "Quenched from the melt with the learned potential PET-MAD, which also gave the vibrations, and relaxed with its cell in r²SCAN (our DFT code). The gap with vibrations is from one snapshot, so its difference from the gap at rest is noisy. A gap is at Γ. It passes over one filled level for every 20 anions, and up to as many empty ones that are spread over fewer than ten atoms. The optical permittivity is from r²SCAN in VASP.", "check_against_measurements": {"summary": "Barriers for holes were compared with 18 photoemission values from three groups, mostly of simple oxides on GaN. A change of insulator within one group's values was 0.63 eV off, against 1.03 eV for predicting no change, but among the metal oxides alone it was hardly better than predicting no change. Barriers for electrons failed the same check (1.6 eV off, no better than no change), and oxynitrides, the interface's own dipole and the other properties are unchecked.", "properties": {"barrier for holes": {"bar": "missed, with an error in a change of 0.63 eV, where 0.5 was allowed and predicting no change gives 1.03", "least_change_taken_as_resolved": "0.65 eV"}}, "failed": {"barrier for electrons": "an error in a change of 1.63 eV, against a bar of 0.50 and 1.60 for predicting no change"}}, "known_limit": "Against 12 measured cases on GaN and SiC, ten of this method's conduction edges were within about 0.8 eV, as often high as low. MgO's was about 3 eV too low, and that of an oxide of Al and Ti 1.5 eV too high. So a change in the barrier for electrons between insulators was no better than predicting none.", "caveats": ["By our own rule, a cell is partly crystallised if its cations' strongest Bragg peak is over half a perfect crystal's. Glassy ones have 0.15 to 0.4 of it, and some lie between.", "The hybrid's gaps of these glasses can miss those of real films by about 2 eV either way. Silica's is 9.9 eV against a measured 8.9 (Afanas'ev and Stesmans, 2000), and MgO's barriers on GaN are 2.3 eV for holes and 0.1 for electrons, against a measured 1.2 and 2.8 (Supardan and colleagues, 2019)."], "quench_ps": 13.8, "partly_crystallised": false, "density_g_cm3": 4.313, "optical_permittivity_zz": 3.743, "gap_ev": {"r2scan": 3.708, "hse06": 4.778, "dielectric_dependent_pbe0": 5.69, "dielectric_dependent_pbe0_with_vibrations": 5.182}, "cations": {"Ga": {"anions_around": 4.565, "median_bond_angstrom": 1.888}, "Sc": {"anions_around": 5.87, "median_bond_angstrom": 2.108}}, "largest_force_left_ev_angstrom": 0.031, "structure_from_learned_potential": {"lattice_angstrom": [[11.329, 0.0, 0.0], [0.0, 11.329, 0.0], [0.0, 0.0, 11.329]], "sites_fractional": [["Sc", 0.4191, 0.2816, 0.2272], ["Ga", 0.7416, 0.9078, 0.1559], ["Ga", 0.8498, 0.4412, 0.6996], ["Ga", 0.974, 0.7419, 0.4051], ["Sc", 0.6573, 0.9054, 0.8648], ["O", 0.1085, 0.2858, 0.4835], ["O", 0.7829, 0.2429, 0.9744], ["O", 0.0897, 0.2256, 0.7398], ["Sc", 0.6815, 0.3563, 0.063], ["Sc", 0.6457, 0.5451, 0.8476], ["O", 0.0787, 0.5322, 0.8781], ["O", 0.0817, 0.0704, 0.3491], ["Ga", 0.0863, 0.6038, 0.6368], ["O", 0.8218, 0.488, 0.8614], ["O", 0.4028, 0.8659, 0.9676], ["O", 0.9627, 0.0657, 0.9051], ["O", 0.5064, 0.0255, 0.5295], ["O", 0.83, 0.2791, 0.7185], ["O", 0.9347, 0.6422, 0.025], ["Ga", 0.4259, 0.2555, 0.6255], ["O", 0.9547, 0.669, 0.7152], ["Sc", 0.492, 0.5316, 0.1266], ["Ga", 0.0082, 0.4198, 0.4922], ["Ga", 0.1651, 0.3226, 0.0651], ["O", 0.009, 0.4444, 0.662], ["O", 0.6883, 0.2761, 0.2272], ["Sc", 0.6881, 0.2344, 0.8107], ["O", 0.2677, 0.3905, 0.9526], ["O", 0.6224, 0.7237, 0.8408], ["Ga", 0.389, 0.0103, 0.8897], ["O", 0.668, 0.8409, 0.6221], ["Sc", 0.8254, 0.3736, 0.3077], ["Ga", 0.1469, 0.176, 0.5974], ["O", 0.0238, 0.1807, 0.1456], ["O", 0.831, 0.7173, 0.4954], ["O", 0.9637, 0.6769, 0.2511], ["O", 0.7809, 0.0278, 0.5283], ["Sc", 0.3742, 0.9745, 0.6332], ["O", 0.8274, 0.8397, 0.8293], ["Sc", 0.1498, 0.3808, 0.7914], ["O", 0.3062, 0.1472, 0.5984], ["Ga", 0.0313, 0.7668, 0.1249], ["O", 0.8421, 0.4306, 0.1302], ["Ga", 0.3743, 0.4886, 0.6724], ["Sc", 0.9496, 0.4583, 0.9926], ["O", 0.26, 0.9705, 0.785], ["O", 0.8382, 0.4217, 0.4988], ["O", 0.5127, 0.9885, 0.777], ["O", 0.4001, 0.7995, 0.6777], ["Sc", 0.9282, 0.1315, 0.7362], ["Ga", 0.9848, 0.6711, 0.8717], ["O", 0.3024, 0.9149, 0.4765], ["O", 0.1865, 0.6956, 0.122], ["O", 0.3515, 0.9105, 0.2399], ["O", 0.9144, 0.9045, 0.3752], ["O", 0.0429, 0.5863, 0.4755], ["Ga", 0.4216, 0.3133, 0.9181], ["Sc", 0.4294, 0.724, 0.8466], ["O", 0.5561, 0.8229, 0.4232], ["O", 0.0187, 0.0672, 0.5916], ["O", 0.6535, 0.5439, 0.0526], ["O", 0.0389, 0.3044, 0.9545], ["O", 0.7465, 0.0663, 0.7841], ["O", 0.37, 0.6418, 0.5003], ["O", 0.7183, 0.7625, 0.2403], ["Sc", 0.7896, 0.7338, 0.6918], ["O", 0.2398, 0.266, 0.1968], ["O", 0.0604, 0.8181, 0.896], ["Ga", 0.1896, 0.825, 0.7866], ["Sc", 0.8006, 0.6156, 0.1617], ["Ga", 0.2564, 0.7588, 0.5086], ["O", 0.1417, 0.7692, 0.3845], ["O", 0.5952, 0.6012, 0.4588], ["O", 0.4701, 0.6844, 0.2165], ["O", 0.2544, 0.6938, 0.8539], ["O", 0.4873, 0.5809, 0.7356], ["O", 0.4718, 0.4443, 0.2857], ["Ga", 0.7528, 0.563, 0.4813], ["Sc", 0.1123, 0.5543, 0.2719], ["Ga", 0.9273, 0.9121, 0.9319], ["Sc", 0.2218, 0.5753, 0.9869], ["O", 0.4874, 0.3516, 0.0748], ["O", 0.7577, 0.5383, 0.3127], ["O", 0.5875, 0.3702, 0.8793], ["Sc", 0.5238, 0.7205, 0.5834], ["O", 0.3979, 0.6165, 0.0057], ["O", 0.3947, 0.1564, 0.9493], ["O", 0.7327, 0.5593, 0.6633], ["O", 0.0979, 0.9127, 0.1712], ["O", 0.5742, 0.2125, 0.6709], ["O", 0.3611, 0.3402, 0.7577], ["O", 0.6531, 0.9317, 0.028], ["Ga", 0.5864, 0.699, 0.3238], ["Ga", 0.9895, 0.026, 0.2093], ["Ga", 0.9297, 0.1852, 0.012], ["Sc", 0.0983, 0.2481, 0.3066], ["O", 0.8352, 0.0541, 0.1607], ["O", 0.0046, 0.404, 0.3192], ["O", 0.8707, 0.1871, 0.3653], ["O", 0.1082, 0.473, 0.1086], ["O", 0.4545, 0.1465, 0.3151], ["O", 0.2438, 0.4872, 0.3434], ["O", 0.6646, 0.9912, 0.3006], ["Ga", 0.9302, 0.0558, 0.455], ["Ga", 0.7414, 0.1322, 0.2749], ["O", 0.4167, 0.3984, 0.54], ["O", 0.216, 0.5083, 0.6755], ["Ga", 0.3872, 0.5003, 0.4117], ["Sc", 0.7346, 0.8779, 0.444], ["Sc", 0.3565, 0.7846, 0.1189], ["Sc", 0.1997, 0.9284, 0.324], ["Sc", 0.4757, 0.984, 0.3603], ["Sc", 0.6393, 0.043, 0.6371], ["O", 0.8935, 0.857, 0.0814], ["O", 0.1532, 0.7605, 0.636]]}, "structure_after_r2scan": {"lattice_angstrom": [[11.149, -0.169, 0.064], [-0.169, 11.363, 0.439], [0.064, 0.439, 11.391]], "sites_fractional": [["Sc", 0.4043, 0.2636, 0.2457], ["Ga", 0.7535, 0.915, 0.1479], ["Ga", 0.8375, 0.4389, 0.7174], ["Ga", 0.9796, 0.7419, 0.4003], ["Sc", 0.6623, 0.9019, 0.8582], ["O", 0.1044, 0.2976, 0.492], ["O", 0.7656, 0.2305, 0.9883], ["O", 0.0931, 0.2268, 0.7444], ["Sc", 0.6724, 0.3452, 0.0713], ["Sc", 0.6355, 0.5361, 0.8579], ["O", 0.0726, 0.5403, 0.8801], ["O", 0.0919, 0.0768, 0.3602], ["Ga", 0.0793, 0.6071, 0.6452], ["O", 0.8087, 0.4845, 0.8702], ["O", 0.4269, 0.8581, 0.9599], ["O", 0.9569, 0.0733, 0.9096], ["O", 0.5231, 0.0275, 0.5078], ["O", 0.8107, 0.2794, 0.7379], ["O", 0.9162, 0.6403, 0.0166], ["Ga", 0.4205, 0.2633, 0.6381], ["O", 0.9494, 0.6738, 0.7174], ["Sc", 0.4825, 0.5129, 0.1362], ["Ga", 0.0013, 0.4285, 0.5001], ["Ga", 0.1471, 0.3151, 0.077], ["O", 0.9955, 0.4458, 0.6687], ["O", 0.6786, 0.2665, 0.2437], ["Sc", 0.6607, 0.2116, 0.8304], ["O", 0.2587, 0.3734, 0.9601], ["O", 0.6302, 0.7182, 0.8358], ["Ga", 0.4055, 0.0027, 0.8751], ["O", 0.6728, 0.8354, 0.6127], ["Sc", 0.8129, 0.381, 0.315], ["Ga", 0.1497, 0.1814, 0.6051], ["O", 0.0367, 0.1894, 0.1433], ["O", 0.8282, 0.7148, 0.4812], ["O", 0.9716, 0.683, 0.2487], ["O", 0.7836, 0.0341, 0.5111], ["Sc", 0.385, 0.9756, 0.618], ["O", 0.8328, 0.841, 0.8274], ["Sc", 0.14, 0.3784, 0.8034], ["O", 0.3098, 0.1491, 0.595], ["Ga", 0.0503, 0.7904, 0.1351], ["O", 0.832, 0.4289, 0.1387], ["Ga", 0.3654, 0.4967, 0.6676], ["Sc", 0.9403, 0.4609, 0.996], ["O", 0.2736, 0.9706, 0.7769], ["O", 0.8292, 0.4202, 0.4956], ["O", 0.5234, 0.9832, 0.757], ["O", 0.4088, 0.8003, 0.6753], ["Sc", 0.9217, 0.1434, 0.7434], ["Ga", 0.9835, 0.6815, 0.8723], ["O", 0.3252, 0.907, 0.4674], ["O", 0.1855, 0.7005, 0.1114], ["O", 0.3708, 0.8806, 0.2346], ["O", 0.9178, 0.917, 0.3639], ["O", 0.0486, 0.5933, 0.4817], ["Ga", 0.4149, 0.3066, 0.924], ["Sc", 0.4332, 0.7204, 0.842], ["O", 0.5677, 0.8076, 0.4125], ["O", 0.0151, 0.0748, 0.6022], ["O", 0.6424, 0.5314, 0.0517], ["O", 0.0195, 0.3107, 0.9511], ["O", 0.7473, 0.0625, 0.7755], ["O", 0.3621, 0.6381, 0.5129], ["O", 0.724, 0.7652, 0.2218], ["Sc", 0.7812, 0.7306, 0.7025], ["O", 0.231, 0.2912, 0.2194], ["O", 0.0651, 0.8264, 0.8868], ["Ga", 0.1943, 0.8274, 0.7768], ["Sc", 0.7963, 0.6201, 0.1506], ["Ga", 0.2514, 0.7575, 0.4986], ["O", 0.1398, 0.7977, 0.3835], ["O", 0.5806, 0.5861, 0.464], ["O", 0.4849, 0.6637, 0.2163], ["O", 0.2563, 0.698, 0.8549], ["O", 0.4827, 0.5788, 0.7396], ["O", 0.4682, 0.4174, 0.2998], ["Ga", 0.7447, 0.5593, 0.4886], ["Sc", 0.113, 0.5573, 0.2589], ["Ga", 0.9324, 0.9153, 0.9255], ["Sc", 0.2168, 0.5737, 0.9866], ["O", 0.4729, 0.3311, 0.0872], ["O", 0.7388, 0.5469, 0.3112], ["O", 0.5801, 0.3624, 0.8874], ["Sc", 0.5218, 0.7164, 0.5797], ["O", 0.3954, 0.6059, 0.0097], ["O", 0.452, 0.1482, 0.9165], ["O", 0.7287, 0.5561, 0.6632], ["O", 0.1177, 0.935, 0.1722], ["O", 0.5719, 0.2153, 0.6679], ["O", 0.3542, 0.3405, 0.764], ["O", 0.6769, 0.9456, 0.0134], ["Ga", 0.6047, 0.6839, 0.3191], ["Ga", 0.0011, 0.0268, 0.2266], ["Ga", 0.9191, 0.1784, 0.0209], ["Sc", 0.0811, 0.2579, 0.3211], ["O", 0.8511, 0.0617, 0.1586], ["O", 0.9985, 0.4186, 0.3271], ["O", 0.889, 0.1944, 0.3554], ["O", 0.1002, 0.4703, 0.1068], ["O", 0.3751, 0.0965, 0.3013], ["O", 0.2661, 0.5388, 0.3192], ["O", 0.6692, 0.9908, 0.2882], ["Ga", 0.943, 0.055, 0.4605], ["Ga", 0.7572, 0.1306, 0.2763], ["O", 0.4014, 0.4041, 0.5446], ["O", 0.2074, 0.5131, 0.6893], ["Ga", 0.3979, 0.509, 0.4096], ["Sc", 0.7383, 0.8784, 0.4423], ["Sc", 0.3703, 0.768, 0.1172], ["Sc", 0.2352, 0.9605, 0.3121], ["Sc", 0.4863, 0.9648, 0.3505], ["Sc", 0.6459, 0.0591, 0.6236], ["O", 0.9099, 0.8624, 0.0804], ["O", 0.1562, 0.764, 0.6339]]}, "run_times": ["r²SCAN and HSE06 on the channel's crystal in our DFT code (8 atoms): 8 s on 16 vCPUs (Intel Xeon).", "melt, quench and vibrations of the glass with PET-MAD, 6 runs (115 atoms): 1,742 to 2,979 s each on 4 vCPUs (AMD EPYC, Intel Xeon).", "r²SCAN relaxation of the glass in our DFT code, 6 runs (115 atoms): 110 to 466 s each on 16 vCPUs (AMD EPYC, Intel Xeon).", "levels of the glass in our DFT code, once with HSE06 and twice with dielectric-dependent PBE0, 6 runs (115 atoms): 327 to 579 s each on 16 vCPUs (AMD EPYC).", "melt and quench of the insulator on the channel with PET-MAD, 10 runs (285 atoms): 1,479 to 2,262 s each on 16 vCPUs (AMD EPYC).", "r²SCAN relaxation of the stack in our DFT code, 10 runs (381 atoms): 180 to 506 s each on 16 vCPUs (AMD EPYC, Intel Xeon)."]}